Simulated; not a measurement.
{"formula": "Sc2ZrOs3Si3", "space_group": "Amm2", "property": "Bader charges", "method": {"name": "r²SCAN, with Bader's analysis of the density", "program": "our DFT code", "known_error": "In our tests on over 100 crystals, our DFT code's and VASP's mean charges of an element differed by 0.01 e in the median, and by about 0.3 e at most, in perchlorates, where our DFT code's match a calculation with all the electrons."}, "notes": ["Sites are numbered by element in the order of the structure's list, and are given only where an element's atoms differ by 0.05 e or more.", "A Bader charge is not an oxidation state: in a salt it's usually smaller, and in an alloy it also counts how the atoms share the space.", "Our own script averages the atoms' charges, and gives any maximum of the density on a bond between two like atoms of a non-metal or metalloid to those atoms.", "Electrons between the atoms, as in an electride, count as an atom's unless the density has a maximum there.", "The values leave out spin–orbit coupling."], "caution": "The crystal's structure or ground state is in some doubt; see the notes after the results.", "structure": {"cell": {"a": 3.469, "b": 11.791, "c": 6.835}, "sites": [["Sc", "4d", 0, 0.2025, 0], ["Zr", "2a", 0, 0, 0.3871], ["Os", "2b", 0.5, 0, 0.0462], ["Os", "4e", 0.5, 0.1246, 0.6696], ["Si", "2a", 0, 0, 0.7967], ["Si", "4e", 0.5, 0.1694, 0.2954]], "relaxed_in": "r²SCAN", "starting_structure": "a calculated one from the Open Quantum Materials Database"}, "values": {"mean_charges_e": {"Sc": 1.58, "Zr": 1.67, "Os": -1.3, "Si": -0.31}, "charges_of_unlike_sites_e": {"Si1": 0.71, "Si2": -0.83}, "mean_basin_volumes_Å3": {"Sc": 9.7, "Zr": 12.5, "Os": 21.2, "Si": 14.8}}, "ground_state": {"method": "r²SCAN", "program": "our DFT code", "energy_above_hull_meV_per_atom": 6, "magnetic_order": "ferrimagnetic", "kind_of_order_is_decided_in_this_method": false}, "notes_on_the_results": {"notes": ["The remaining notes are on the crystal's structure and ground state.", "The magnetic order is undecided, since the lowest states are too close to rank with confidence. DFT often gives a metal weak moments that the real one lacks, so this one's may not be real."]}, "run_times": {"this_property": ["Our DFT code, r²SCAN single point with Bader charges (9 atoms, 600 k-points, spin-polarised): 63 s on 16 vCPUs (Intel Xeon)."]}}